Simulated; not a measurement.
{"formula": "Fe2P2O7", "space_group": "C2/m", "property": "orbital make-up of the electronic states", "method": {"name": "r²SCAN+U (U = 2.5 eV on Fe), with Löwdin's projections of the states", "program": "our DFT code", "known_error": "In our tests on eleven compounds of Cr to Ni, VASP's U, which acts on other orbitals than our DFT code's, gave the d states 1 to 9 points more of the valence edge, in one made the lowest empty state another band's, and moved the d states' centre up by up to 0.4 eV and the anion's p down by up to 0.6 in the five where those were compared, while another choice of orbitals often changes a share by 10 to 60% of itself."}, "notes": ["Our DFT code projects the states on free atoms' orbitals, made orthogonal by Löwdin's method, and our own script averages over energy, so counts and shares are approximate.", "A shell's centre is the mean energy of the middle 80% of its filled states, over all its element's atoms, and its marks are the means around their 10% and 90% points. Its count includes its share of the bonds, so a formally empty shell has one too.", "What a shell has below the lowest energy that is counted, as in the 2s bands of N, O and F, is left out, so its count can be short.", "Energies are from the valence-band top, and states are counted down to −12 eV. A shell may have gaps between its marks, so its centre is a mean and needn't be a level. Weight in a distant band can pull a mark far out, and the centre too.", "The U lowers the filled states of the shell that it acts on and raises the empty ones, so these figures depend on its size.", "The shares of the highest filled and the lowest empty state are means over any states that are degenerate with them. Those within 0.3 eV can differ, since a flatter band nearby can outweigh that state.", "The rest of the states lies in shells that aren't named, such as most elements' outer s, or in no orbital, as between the atoms. At the lowest empty state it is so large that the named shells are a poor description. Most metals' empty p shells aren't projected on, so their neighbours' counts and shares take in part of that weight.", "The remaining notes are on the crystal's structure and ground state.", "In our tests on oxides, the gap in r²SCAN with a U missed measured ones by 0.5 eV on average, and was about as often too wide as too narrow.", "r²SCAN+U can choose the wrong magnetic order, or give one to a crystal that really has none."], "caution": "The crystal's structure or ground state is in some doubt; see the notes after the results.", "values": {"filled_shells": {"Fe 3d": {"electrons_per_atom": 6.2, "centre_eV": -3.31, "lower_mark_eV": -6.3, "upper_mark_eV": -0.4}, "P 3p": {"electrons_per_atom": 0.9, "centre_eV": -6.69, "lower_mark_eV": -8.3, "upper_mark_eV": -3.8}, "O 2p": {"electrons_per_atom": 5.0, "centre_eV": -4.59, "lower_mark_eV": -7.9, "upper_mark_eV": -2.1}}, "shares_within_0.3_eV_of_the_valence_band_top_percent": {"Fe 3d": 92, "O 2p": 7, "the rest": 1}, "shares_within_0.3_eV_of_the_conduction_band_bottom_percent": {"Fe 3d": 72, "O 2p": 4, "the rest": 24}, "shares_of_the_highest_filled_state_percent": {"Fe 3d": 92, "O 2p": 7, "the rest": 1}, "shares_of_the_lowest_empty_state_percent": {"Fe 3d": 36, "O 2p": 4, "the rest": 60}}, "structure": {"cell": {"a": 8.571, "b": 7.539, "c": 7.37, "beta": 123.47}, "sites": [["Fe", "4g", 0, 0.2135, 0], ["P", "4i", 0.1592, 0, 0.7491], ["O", "2c", 0, 0, 0.5], ["O", "4i", 0.0601, 0, 0.8708], ["O", "8j", 0.2314, 0.3309, 0.2082]], "relaxed_in": "r²SCAN+U (U = 2.5 eV on Fe)", "starting_structure": "a calculated one from the Alexandria database"}, "ground_state": {"method": "r²SCAN+U", "program": "our DFT code", "energy_above_hull_meV_per_atom": 84, "magnetic_order": "antiferromagnetic"}, "notes_on_the_results": {"notes": ["The remaining notes are on the crystal's structure and ground state.", "The crystal lies 84 meV per atom above another structure of this formula, a measured one (COD 4000291) in space group P2_1/c.", "The electrons with a U may settle in several states, and this is the lowest that a search found in this cell."]}, "run_times": {"this_property": ["Our DFT code, r²SCAN+U single point with density of states (22 atoms, 60 k-points, 594-point k-mesh for the density of states, spin-polarised): 6.7 min on 16 vCPUs (AMD EPYC)."]}}